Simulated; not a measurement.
{"formula": "Ac2Fe2Si2C", "space_group": "C2/m", "property": "plasma frequency and Fermi velocity", "method": {"name": "r²SCAN", "program": "The DFT code and BoltzTraP2 26.3.1", "known_error": "In our tests on 28 metals, its plasma frequencies missed the measured ones by 13% in the median and were mostly too high, most of all in the magnets Fe and FeSn, at 1.7 and 2.6 times the measured."}, "notes": ["BoltzTraP2 interpolated the bands from 8991 irreducible k-points. The sums over the Fermi surface are at 300 K, without spin–orbit coupling, averaged over magnetic domains. The plasma frequency is Drude's, unscreened. All electrons are taken to have one mean free path λ, which isn't calculated. Correlations that make electrons heavier are left out.", "These are the figures of the magnetic order that is given, and can change much with that order.", "The remaining notes are on the crystal's structure and ground state.", "r²SCAN can give a metal moments that are too large, or that the real one lacks, and can choose the wrong order."], "caution": "Some of these results are doubtful; see the notes after them.", "values": {"plasma_frequency_eV": 0.93, "rms_fermi_velocity_1e5_m_per_s": 2.25, "resistivity_times_mean_free_path_1e-16_ohm_m2": 140, "lowest_plasma_frequency_eV": 0.78, "highest_plasma_frequency_eV": 1.03, "resistivity_times_mean_free_path_along_best_axis_1e-16_ohm_m2": 113, "resistivity_times_mean_free_path_along_worst_axis_1e-16_ohm_m2": 194}, "structure": {"cell": {"a": 11.514, "b": 4.156, "c": 7.397, "beta": 127.49}, "sites": [["Ac", "4i", 0.4464, 0, 0.6984], ["Fe", "4i", 0.1846, 0, 0.0817], ["Si", "4i", 0.1987, 0, 0.7743], ["C", "2a", 0, 0, 0]], "relaxed_in": "r²SCAN", "starting_structure": "a calculated one from the Alexandria database"}, "ground_state": {"method": "r²SCAN", "program": "dft", "energy_above_hull_meV_per_atom": 0, "magnetic_order": "antiferromagnetic"}, "notes_on_the_results": {"notes": ["The plasma frequency is 1.03 eV along b, 0.95 at 9° from the normal to the bc plane and 0.78 at 9° from c, with a root mean square of 0.93. On their own k-mesh, these sums have 0.13 states per eV and atom at the Fermi level.", "The resistivity times λ is 113 × 10⁻¹⁶ Ω m² along b, 133 at 13° from the normal to the bc plane and 194 at 13° from c, with a harmonic mean of 140.", "In this method it has few carriers, whose number rests on a slight overlap of the bands, so these figures are only rough.", "The remaining notes are on the crystal's structure and ground state.", "In its magnetic order, a distortion strains the crystal by up to 0.6% and shifts atoms by up to 0.04 Å, which is averaged out in the structure that is given."]}, "run_times": {"this_property": ["r²SCAN single point with band energies, 27 runs (14 atoms, 384 k-points, spin-polarised): from 76 s (bands at 320 k-points) to 8.7 min (bands at 642 k-points) on 16 vCPUs, summing to 1.9 h.", "BoltzTraP2, band interpolation and Boltzmann transport, 4 runs (14 atoms, 12 bands): from 3 s (162 irreducible k-points) to 41 s (3,148 irreducible k-points) on 4 vCPUs (Intel Xeon), summing to 54 s.", "BoltzTraP2, band interpolation and Boltzmann transport (14 atoms, 12 bands, 8,991 irreducible k-points): 3.2 min on 32 vCPUs (Intel Xeon).", "Together these used 33 vCPU-hours."]}}